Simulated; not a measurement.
{"formula": "Ag4Ga3", "space_group": "R-3", "property": "Bader charges", "method": {"name": "r²SCAN, with Bader's analysis of the density", "program": "our DFT code", "known_error": "In our tests on over 100 crystals, our DFT code's and VASP's mean charges of an element differed by 0.01 e in the median, and by about 0.3 e at most, in perchlorates, where our DFT code's match a calculation with all the electrons."}, "notes": ["Sites are numbered by element in the order of the structure's list, and are given only where an element's atoms differ by 0.05 e or more.", "A Bader charge is not an oxidation state: in a salt it's usually smaller, and in an alloy it also counts how the atoms share the space.", "Our own script averages the atoms' charges, and gives any maximum of the density on a bond between two like atoms of a non-metal or metalloid to those atoms.", "Electrons between the atoms, as in an electride, count as an atom's unless the density has a maximum there."], "caution": "The crystal's structure or ground state is in some doubt; see the notes after the results.", "structure": {"cell": {"a": 11.964, "c": 5.862}, "sites": [["Ag", "3a", 0, 0, 0], ["Ag", "3b", 0, 0, 0.5], ["Ag", "18f", 0.0352, 0.2408, 0.3109], ["Ga", "18f", 0.04, 0.228, 0.808]], "relaxed_in": "r²SCAN", "starting_structure": "a calculated one from the Alexandria database"}, "values": {"mean_charges_e": {"Ag": -0.18, "Ga": 0.24}, "charges_of_unlike_sites_e": {"Ag1": -0.19, "Ag2": 0.01, "Ag3": -0.2}, "mean_basin_volumes_Å3": {"Ag": 18.3, "Ga": 16.0}}, "ground_state": {"method": "r²SCAN", "program": "our DFT code", "energy_above_hull_meV_per_atom": 76, "magnetic_order": "none"}, "notes_on_the_results": {"notes": ["The remaining notes are on the crystal's structure and ground state.", "The crystal's relaxation moved far from the starting structure."]}, "run_times": {"this_property": ["Our DFT code, r²SCAN single point with Bader charges (14 atoms, 490 k-points): 15 s on 16 vCPUs (Intel Xeon)."]}}